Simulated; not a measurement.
{"formula": "BaMgAsF", "space_group": "P4/nmm", "property": "point defect", "of": {"defect": "Cr on Mg's site"}, "method": {"name": "r²SCAN supercell at one k-point, searched from several starting structures in PBEsol, relaxed in VASP, given its energies by single points in our DFT code, corrected for its size, and set against HSE06's band edges", "program": "VASP 6.6.1 for the supercells' structures, with our DFT code for their energies, our DFT code for the band edges and the permittivity, and pydefect 0.10.1 for the correction", "known_error": "Twenty-nine levels of Ti to Cu, nearly all in tetrahedral semiconductors, were 0.2 eV from measured ones on average, but both in gaps of over 3.5 eV were 0.8 too high; formation energies were 0.5 eV off for Schottky and Frenkel pairs, nearly all in halides, and a like calculation of neutral oxygen vacancies was 0.8 eV off. All those tests but the oxygen vacancies' had VASP's energies for the supercells, and not our DFT code's. The cells weren't relaxed again in our DFT code, which would usually change the energies only slightly. A capture's relaxation and emission peak are more sensitive to that."}, "notes": ["Charges from +4 to −4 were calculated, in a supercell of 48 atoms whose images lie 9.8 Å apart. There, at one mean-value k-point, away from Γ, VASP relaxed 49 defect structures with PBEsol, and then, with r²SCAN, the best at each charge that the defect held. A relaxation stops, often at its first step in the second functional, once it is predicted to gain under 4 meV more in the first or 8 meV in the second, and that gain is counted. One that runs out of steps may have up to 50 meV left. The size correction (after Kumagai and Oba) uses a static permittivity of 13.1 to 13.7 by axis.", "Where Cr has a partly filled d or f shell, its levels are less sure, since r²SCAN misplaces such a shell.", "Only the nearest neighbours are listed, so longer bonds may be left out.", "The remaining notes are on the crystal's structure and ground state.", "The gap in r²SCAN is typically 20 to 30% too narrow, by our tests."], "caution": "Some of these results are doubtful; see the notes after them.", "values": {"host_band_gap_eV": 2.2, "stable_charges": [2, 1, 0, -1], "transition_levels": [{"charges": "+2/+1", "above_valence_band_eV": 0.32, "below_conduction_band_eV": 1.88}, {"charges": "+1/0", "above_valence_band_eV": 0.82, "below_conduction_band_eV": 1.38}, {"charges": "0/-1", "above_valence_band_eV": 1.3, "below_conduction_band_eV": 0.9}], "formation_energy_with_fermi_level_at_valence_band_top_eV": {"+3": -0.09, "+2": -0.65, "+1": -0.32, "0": 0.5, "-1": 1.8}, "formation_energy_with_fermi_level_in_mid_gap_eV": 0.5, "growth_for_these_energies": {"favours_the_defect": "most", "chemical_potentials_from_elements_at_0_K_eV": {"Cr": 0.0, "Mg": -1.12}, "in_equilibrium_with": ["solid BaCrAsF from our own calculations"]}, "unpaired_electrons": {"+2": 2, "+1": 3, "0": 4, "-1": 5}, "capture_of_a_carrier": {"charge_before": -1, "captures": "hole", "zero_phonon_line_eV": 1.3, "relaxation_energy_eV": 0.5, "mean_phonon_energy_meV": 22, "huang_rhys_factor": null, "classical_barrier_to_nonradiative_capture_eV": null, "emission_peak_if_radiative_eV": 0.8, "emission_width_at_300_K_eV": 0.39}}, "structure": {"origin_choice": 2, "cell": {"a": 4.397, "c": 9.608}, "sites": [["Ba", "2c", 0.25, 0.25, 0.346], ["Mg", "2a", 0.75, 0.25, 0], ["As", "2c", 0.25, 0.25, 0.8401], ["F", "2b", 0.75, 0.25, 0.5]], "relaxed_in": "r²SCAN", "starting_structure": "a calculated one, made by putting other elements into a structure from the Materials Project or the Crystallography Open Database and relaxing it with the learned potential PET-OMat"}, "ground_state": {"method": "r²SCAN", "program": "our DFT code", "energy_above_hull_meV_per_atom": 0, "magnetic_order": "none"}, "notes_on_the_results": {"notes": ["Aligned by the mean electrostatic potential, HSE06's valence-band top lies 0.24 eV below r²SCAN's, and its conduction-band bottom 0.02 eV above r²SCAN's, whose gap is 1.93 eV with the supercell's settings. Unless it is said below, a deep level stays put while those edges move, so its depth changes by that edge's shift.", "The formation energies and levels are from single points in our DFT code with r²SCAN, at the same k-point, on the structures that VASP relaxed: the perfect cell's and the defect's at charges of +4, +3, +2, +1, 0, −1, −2, −3 and −4. The elements' energies are our DFT code's too, as the chemical potentials are. The structures, the spins, the orbitals that decide which states count and the relaxation that follows a capture are VASP's. So are r²SCAN's own gap and band edges above.", "At a charge of +2, with two unpaired electrons and 84% of the atoms' spin on one Cr, it has 4 As at 2.48 Å and 4 Mg at 3.16 Å, where Mg had 4 As at 2.68 Å and 4 Mg at 3.11 Å. At a charge of +1, with three unpaired electrons and 89% of the atoms' spin on one Cr, it has 4 As at 2.57 Å and 4 Mg at 3.14 Å, where Mg had 4 As at 2.68 Å and 4 Mg at 3.11 Å. At a charge of 0, with four unpaired electrons and 94% of the atoms' spin on one Cr, it has 4 As at 2.66 Å and 4 Mg at 3.10 Å, where Mg had 4 As at 2.68 Å and 4 Mg at 3.11 Å. At a charge of −1, with five unpaired electrons and 96% of the atoms' spin on one Cr, it has 4 As at 2.75 Å and 4 Mg at 3.03 Å, where Mg had 4 As at 2.68 Å and 4 Mg at 3.11 Å.", "At a charge of −1 the defect can capture a hole from the valence-band top, which frees 1.30 eV. The atoms then move, by 2.4 amu^½ Å in mass-weighted distance, and give 0.50 eV to phonons, so the emission peaks at 0.80 eV. Of that relaxation, 0.20 eV is the correction for the cell's size, mostly for the ions' polarisation beyond it. The motion and its forces are only those within the cell. By the forces that set off that motion, the phonons' mean energy is 22 meV. That makes the band 0.25 eV wide at half its height in the cold, and 0.39 eV at 300 K. The classical barrier to capture and the Huang–Rhys factor are too sensitive to the small forces that were left on the initial structure to be given. Any error in HSE06's gap passes into these energies. Stiff modes rule the phonons' mean energy, so a Huang–Rhys factor made from it would be a lower bound. This isn't the light of a transition within Cr's own d or f shells, which wasn't calculated. In our tests in GaN, this method's emission peaks were 0.15 to 0.9 eV too low.", "With the Fermi level at the valence-band top, the formation energy is 0.77 eV at a charge of +4, 5.96 eV at −2, 9.17 eV at −3 and 13.93 eV at −4. By these runs those charges are never stable, and in a larger cell the defect may not keep them.", "F₂ is taken as no richer than at 1000 K and 1 bar, and all else is at 0 K. With the Fermi level less than 0.32 eV above the valence-band top, or less than 0.40 eV below the conduction-band bottom, its energy is below zero, so it would form until it had pushed the Fermi level back."]}, "run_times": {"this_property": ["Our DFT code, r²SCAN single point (8 atoms, 64 k-points): 8 s on 4 vCPUs (AMD EPYC).", "Our DFT code, HSE06 single point (8 atoms, 64 k-points): 23 s on 16 vCPUs (AMD EPYC).", "Our DFT code, r²SCAN single point with band energies (8 atoms, 147 k-points, bands at 4 k-points): 8 s on 4 vCPUs (AMD EPYC).", "Our DFT code, r²SCAN DFPT Γ-point phonons, permittivity and Born charges with their ground state (8 atoms, 72 k-points, further k-points of its own for the field's response): 32 s on 16 vCPUs (AMD EPYC).", "pydefect, finite-size charge corrections, 54 runs: 2 to 4 s each on 4 vCPUs, summing to 2.5 min.", "Our DFT code, r²SCAN single point, 10 runs (48 atoms, 1 k-point): from 23 s (charged cell) to 88 s (spin-polarised, charged cell) on 4 vCPUs (Intel Xeon), summing to 8.1 min.", "Its runs, timed or not, include those on the perfect crystal, and any on an element, but not those behind its hull of competing phases."]}}